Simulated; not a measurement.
{"material": "Cd(0001) on SiC(110) (zinc blende structure)", "family": "metal films on covalent crystals", "design": {"metal": "Cd(0001)", "substrate": "SiC(110)"}, "interface": "Cd(0001) on SiC(110) (zinc blende structure)", "metal_structure": "hcp", "model": "A clean film on a clean face, at 0 K. It is strained to a common cell with at least six of its atoms to a layer, and never to a smaller one or a multiple of that, even where the two lattices match, so it usually meets the face at many different sites. The work of adhesion is the work to part them, or twice the metal's surface energy if that is less. The contact angle follows from it by the Young–Dupré equation.", "method": "r²SCAN+rVV10 with PAW at 450 eV, in the DFT code. The learned potential PET-MAD searched for the face's reconstruction and the film's placing, and DFT relaxed the lowest that it found, with the ceramic's lower half held and the film's outer layers rigid. There is no dipole correction. Each material's crystal and surface energy, and an insulator's band edges, were calculated once beforehand, and aren't among this design's timed runs.", "check_against_measurements": {"summary": "This method failed its check. The work of adhesion was compared with published wetting, mostly read at second hand. Nearly all is of liquid drops, whose works were divided by 0.78, the median ratio of the liquids' measured tensions to the calculated surface energies. On 27 pairs, changes were 0.65 J/m² off, where 0.45 was allowed and predicting none gives 0.61, and the values were 0.7 J/m² too high on average, perhaps because the measured faces were oxidised. Changes of metal on one crystal were 0.44 off, against 0.70, and changes of crystal 0.92, against 0.36. The angle was not scored, and the height and the barrier are unchecked. Only six of the listed crystals were compared, and no film of Sb, Bi or a compound.", "properties": {}}, "known_limit": "The work to part is the strained film's, while the metal's surface energy is the unstrained one. The contact angle, the cap on the work of adhesion and any interface energy therefore mix the two, and may be biased where the strain changes the film's area by over 5%, as it does in this cell. The size of that bias wasn't calculated.", "warnings": ["A barrier below about 1 eV may be no barrier at all, since r²SCAN's Fermi level stops near its own conduction edge, which lies up to 0.8 eV below HSE06's."], "caution": "Some of these results are doubtful; see the notes after them.", "work_of_adhesion_J_per_m2": 0.92, "work_to_part_J_per_m2": 1.57, "work_to_part_before_sides_relax_J_per_m2": 2.55, "work_to_part_by_PET_MAD_J_per_m2": 1.12, "contact_angle_degrees": 0, "metal_surface_energy_J_per_m2": 0.46, "ceramic_surface_energy_mean_of_both_faces_J_per_m2": 3.4, "first_layer_above_highest_ceramic_atom_angstrom": 2.22, "first_layer_to_nearest_ceramic_atom": {"Cd–C": {"least_angstrom": 2.23, "mean_angstrom": 2.76}, "Cd–Si": {"least_angstrom": 2.85, "mean_angstrom": 3.02}}, "in_the_top_angstrom_of_a_cell_of_the_bare_face": "1 C and 1 Si", "area_angstrom2": 80.3, "film_principal_strains": [0.0364, 0.0155], "angle_as_laid_between_film_shortest_in_plane_bond_and_face_shortest_repeat_degrees": 25.2, "k_mesh": [5, 2, 1], "electron_barrier_with_HSE06_edges_eV": 0.6, "ceramic_HSE06_gap_on_its_mesh_eV": 2.22, "barrier_range_over_the_middle_atoms_eV": 0.23, "barrier_definition": "The bulk's HSE06 conduction edge, lined up on the electrostatic potential at the slab's middle atoms, less the slab's r²SCAN+rVV10 Fermi level. The range is the span of those atoms' line-ups. That span is between single sites of a thin, relaxed slab, and isn't the mean's error. In 173 test designs the innermost atoms alone moved the mean by at most about 0.25 eV.", "bulk_HSE06_and_r2SCAN_edges_seconds_on_16_CPUs": 9, "structure_relaxed_by_PET_MAD": {"cell_angstrom": [[3.077, 4.352, 0.0], [-12.308, 8.703, 0.0], [0.0, 0.0, 29.464]], "elements": ["C", "C", "C", "C", "C", "C", "Si", "Si", "Si", "Si", "Si", "Si", "C", "C", "C", "C", "C", "C", "Si", "Si", "Si", "Si", "Si", "Si", "C", "C", "C", "C", "C", "C", "Si", "Si", "Si", "Si", "Si", "Si", "C", "C", "C", "C", "C", "C", "Si", "Si", "Si", "Si", "Si", "Si", "C", "C", "C", "C", "C", "C", "Si", "Si", "Si", "Si", "Si", "Si", "C", "C", "C", "C", "C", "C", "Si", "Si", "Si", "Si", "Si", "Si", "Cd", "Cd", "Cd", "Cd", "Cd", "Cd", "Cd", "Cd", "Cd", "Cd", "Cd", "Cd", "Cd", "Cd", "Cd", "Cd", "Cd", "Cd", "Cd", "Cd", "Cd", "Cd", "Cd", "Cd", "Cd", "Cd", "Cd", "Cd", "Cd", "Cd", "Cd", "Cd", "Cd", "Cd", "Cd", "Cd", "Cd", "Cd", "Cd", "Cd"], "positions_angstrom": [[-10.763, 7.654, 5.5], [-4.609, 7.654, 5.5], [-7.686, 7.654, 5.5], [-4.609, 3.303, 5.5], [1.545, 3.303, 5.5], [-1.532, 3.303, 5.5], [-9.224, 8.504, 5.724], [-3.07, 8.504, 5.724], [-6.147, 8.504, 5.724], [-3.07, 4.153, 5.724], [-9.224, 12.856, 5.724], [0.007, 4.153, 5.724], [-9.228, 9.826, 7.006], [-6.15, 5.474, 7.006], [-6.15, 9.826, 7.006], [-3.073, 5.474, 7.006], [0.004, 1.123, 7.006], [0.004, 5.474, 7.006], [-7.689, 10.889, 6.974], [-4.612, 6.537, 6.974], [-7.689, 6.537, 6.974], [-1.535, 6.537, 6.974], [1.542, 2.186, 6.974], [-1.535, 2.186, 6.974], [-10.77, 7.615, 8.569], [-4.616, 7.615, 8.569], [-7.693, 7.615, 8.569], [-4.616, 3.264, 8.569], [1.538, 3.264, 8.569], [-1.539, 3.264, 8.569], [-9.231, 8.703, 8.569], [-6.154, 4.352, 8.569], [-6.154, 8.703, 8.569], [-3.077, 4.352, 8.569], [0.0, 0.0, 8.569], [0.0, 4.352, 8.569], [-9.23, 9.792, 10.106], [-6.156, 5.445, 10.096], [-6.155, 9.794, 10.104], [-3.079, 5.439, 10.093], [-0.0, 1.087, 10.096], [-0.003, 5.438, 10.093], [-7.693, 10.881, 10.108], [-4.616, 6.529, 10.108], [-7.695, 6.532, 10.113], [-1.539, 6.522, 10.102], [1.538, 2.173, 10.106], [-1.539, 2.168, 10.104], [-10.772, 7.626, 11.655], [-4.618, 7.631, 11.664], [-7.698, 7.634, 11.676], [-4.618, 3.268, 11.654], [1.536, 3.264, 11.646], [-1.538, 3.259, 11.659], [-9.238, 8.72, 11.675], [-6.153, 4.356, 11.644], [-6.158, 8.715, 11.665], [-3.075, 4.341, 11.637], [-0.005, -0.001, 11.653], [-0.0, 4.343, 11.643], [-9.246, 9.824, 13.198], [-6.151, 5.472, 13.129], [-6.168, 9.836, 13.162], [-3.073, 5.448, 13.117], [0.001, 1.09, 13.16], [-0.002, 5.442, 13.136], [-7.712, 10.849, 13.171], [-4.603, 6.466, 13.154], [-7.692, 6.474, 13.168], [-1.534, 6.448, 13.143], [-10.79, 10.842, 13.175], [-1.538, 2.087, 13.153], [-6.158, 8.533, 14.992], [-4.53, 10.758, 16.18], [-9.253, 12.634, 14.943], [-6.28, 12.739, 14.945], [-12.156, 12.648, 14.913], [-10.764, 15.004, 16.198], [-13.851, 14.993, 16.186], [-12.265, 17.104, 14.905], [-15.361, 17.137, 14.905], [-13.804, 19.407, 16.179], [-7.826, 11.527, 17.274], [-5.235, 13.007, 18.158], [-10.061, 13.219, 18.392], [-7.533, 14.68, 18.232], [-12.591, 15.236, 18.713], [-9.806, 16.594, 18.463], [-15.322, 16.971, 18.293], [-12.434, 18.176, 18.466], [-5.687, 9.922, 18.621], [-15.093, 19.98, 18.696], [-7.207, 10.118, 21.178], [-4.437, 11.424, 21.178], [-9.668, 11.859, 21.178], [-6.899, 13.165, 21.178], [-12.13, 13.6, 21.178], [-9.361, 14.905, 21.178], [-14.592, 15.34, 21.178], [-11.822, 16.646, 21.178], [-17.053, 17.081, 21.178], [-14.284, 18.386, 21.178], [-7.925, 11.714, 23.964], [-5.155, 13.02, 23.964], [-10.386, 13.455, 23.964], [-7.617, 14.76, 23.964], [-12.848, 15.195, 23.964], [-10.079, 16.501, 23.964], [-15.31, 16.936, 23.964], [-12.54, 18.241, 23.964], [-5.463, 9.973, 23.964], [-15.002, 19.982, 23.964]]}, "structure_relaxed_by_DFT": {"cell_angstrom": [[3.077, 4.352, 0.0], [-12.308, 8.703, 0.0], [0.0, 0.0, 29.464]], "elements": ["C", "C", "C", "C", "C", "C", "Si", "Si", "Si", "Si", "Si", "Si", "C", "C", "C", "C", "C", "C", "Si", "Si", "Si", "Si", "Si", "Si", "C", "C", "C", "C", "C", "C", "Si", "Si", "Si", "Si", "Si", "Si", "C", "C", "C", "C", "C", "C", "Si", "Si", "Si", "Si", "Si", "Si", "C", "C", "C", "C", "C", "C", "Si", "Si", "Si", "Si", "Si", "Si", "C", "C", "C", "C", "C", "C", "Si", "Si", "Si", "Si", "Si", "Si", "Cd", "Cd", "Cd", "Cd", "Cd", "Cd", "Cd", "Cd", "Cd", "Cd", "Cd", "Cd", "Cd", "Cd", "Cd", "Cd", "Cd", "Cd", "Cd", "Cd", "Cd", "Cd", "Cd", "Cd", "Cd", "Cd", "Cd", "Cd", "Cd", "Cd", "Cd", "Cd", "Cd", "Cd", "Cd", "Cd", "Cd", "Cd", "Cd", "Cd"], "positions_angstrom": [[-10.763, 7.654, 5.5], [-4.609, 7.654, 5.5], [-7.686, 7.654, 5.5], [-4.609, 3.303, 5.5], [1.545, 3.303, 5.5], [-1.532, 3.303, 5.5], [-9.224, 8.504, 5.724], [-3.07, 8.504, 5.724], [-6.147, 8.504, 5.724], [-3.07, 4.153, 5.724], [-9.224, 12.856, 5.724], [0.007, 4.153, 5.724], [-9.228, 9.826, 7.006], [-6.15, 5.474, 7.006], [-6.15, 9.826, 7.006], [-3.073, 5.474, 7.006], [0.004, 1.123, 7.006], [0.004, 5.474, 7.006], [-7.689, 10.889, 6.974], [-4.612, 6.537, 6.974], [-7.689, 6.537, 6.974], [-1.535, 6.537, 6.974], [1.542, 2.186, 6.974], [-1.535, 2.186, 6.974], [-10.77, 7.615, 8.569], [-4.616, 7.615, 8.569], [-7.693, 7.615, 8.569], [-4.616, 3.264, 8.569], [1.538, 3.264, 8.569], [-1.539, 3.264, 8.569], [-9.231, 8.703, 8.569], [-6.154, 4.352, 8.569], [-6.154, 8.703, 8.569], [-3.077, 4.352, 8.569], [0.0, 0.0, 8.569], [0.0, 4.352, 8.569], [-9.235, 9.797, 10.108], [-6.159, 5.452, 10.095], [-6.159, 9.803, 10.103], [-3.083, 5.448, 10.092], [-0.003, 1.093, 10.099], [-0.006, 5.444, 10.094], [-7.7, 10.887, 10.108], [-4.62, 6.536, 10.104], [-7.698, 6.538, 10.11], [-1.542, 6.529, 10.1], [1.534, 2.183, 10.112], [-1.542, 2.174, 10.099], [-10.784, 7.632, 11.661], [-4.625, 7.64, 11.658], [-7.703, 7.64, 11.674], [-4.624, 3.276, 11.649], [1.531, 3.269, 11.656], [-1.547, 3.269, 11.65], [-9.248, 8.721, 11.672], [-6.159, 4.361, 11.637], [-6.167, 8.72, 11.655], [-3.082, 4.35, 11.63], [-0.015, 0.009, 11.658], [-0.005, 4.348, 11.641], [-9.257, 9.811, 13.201], [-6.16, 5.47, 13.134], [-6.179, 9.841, 13.163], [-3.082, 5.452, 13.121], [-0.01, 1.099, 13.173], [-0.014, 5.442, 13.146], [-7.73, 10.826, 13.15], [-4.611, 6.468, 13.139], [-7.7, 6.467, 13.149], [-1.541, 6.45, 13.126], [-10.798, 10.852, 13.205], [-1.552, 2.079, 13.116], [-6.153, 8.567, 15.003], [-4.5, 10.787, 16.17], [-9.301, 12.645, 14.943], [-6.323, 12.739, 14.956], [-12.189, 12.659, 14.907], [-10.8, 15.028, 16.19], [-13.864, 15.054, 16.164], [-12.252, 17.125, 14.894], [-15.371, 17.162, 14.903], [-13.796, 19.436, 16.137], [-7.812, 11.506, 17.23], [-5.189, 12.985, 18.102], [-10.026, 13.238, 18.281], [-7.451, 14.685, 18.319], [-12.592, 15.184, 18.668], [-9.772, 16.548, 18.462], [-15.338, 17.006, 18.177], [-12.414, 18.122, 18.355], [-5.651, 9.922, 18.588], [-15.036, 19.996, 18.656], [-7.188, 10.12, 21.113], [-4.418, 11.426, 21.113], [-9.649, 11.861, 21.113], [-6.88, 13.166, 21.113], [-12.111, 13.601, 21.113], [-9.341, 14.907, 21.113], [-14.572, 15.342, 21.113], [-11.803, 16.648, 21.113], [-17.034, 17.083, 21.113], [-14.265, 18.388, 21.113], [-7.905, 11.716, 23.898], [-5.136, 13.021, 23.898], [-10.367, 13.456, 23.898], [-7.598, 14.762, 23.898], [-12.829, 15.197, 23.898], [-10.059, 16.502, 23.898], [-15.29, 16.938, 23.898], [-12.521, 18.243, 23.898], [-5.444, 9.975, 23.898], [-14.983, 19.984, 23.898]]}, "work_of_adhesion_is_capped": "The calculated work to part is larger than the metal's own work of cohesion, so the work of adhesion is the latter. The work to part is the interface's, and a margin of under about 0.1 J/m² doesn't settle which would break first.", "notes_on_the_results": {"warnings": ["The first layer's atoms have moved sideways against one another by 1.1 Å in rms, so that layer has turned or rearranged under the rest of the film, and the results are for that structure. In PET-MAD this placing takes 1.12 J/m² to part, against a median of 0.98 for all 16."]}, "run_times": ["search of a film's placings with PET-MAD (112 atoms): 103 s on 16 vCPUs (AMD EPYC).", "r²SCAN+rVV10 relaxation of a slab, 6 runs (40 to 112 atoms): 38 to 868 s each on 16 vCPUs (AMD EPYC).", "r²SCAN+rVV10 levels of a slab (112 atoms): 87 s on 16 vCPUs (AMD EPYC)."]}